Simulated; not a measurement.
{"formula": "Zr6CuSb2", "space_group": "P-62m", "property": "optical response and colour of a metal", "method": {"name": "r²SCAN", "program": "dft", "known_error": "In our tests on 21 metals, its reflectance near 633 nm missed the measured one by 4 percentage points in the median, but by 19 to 28 in copper, TiN and AuAl₂, and in an earlier test by 38 in VN."}, "notes": ["The spectrum is that of independent particles, without local fields or spin–orbit coupling. The free electrons' damping isn't calculated, but taken as 0.1 eV. The transitions between bands are smeared by 0.1 eV, and their lifetimes, which would smooth peaks and dips, are left out.", "A reflectance is a flat surface's at normal incidence, and the colour is that of its mirror reflection in daylight. They and ε are means over polarisations. The film is free-standing and has that mean ε, and the sunlight is AM1.5G. The sphere is far smaller than the wavelength, and a value for a range is a mean over photon energy.", "The lowest plasmon is taken as the first energy at which ε₁ rises through zero with an ε₂ under 2, or under 5 if that zero is sharp. The strongest peak of energy loss can lie far higher. Over 8 eV ε₁ often grazes zero, so the plasmon can be many eV wide, and another zero could have counted. Its energy hasn't been tested against measurement."], "structure": {"cell": {"a": 7.728, "c": 3.768}, "sites": [["Zr", "3f", 0.4037, 0, 0], ["Zr", "3g", 0.7582, 0, 0.5], ["Cu", "1a", 0, 0, 0], ["Sb", "2d", "1/3", "2/3", 0.5]], "relaxed_in": "r²SCAN", "starting_structure": "a calculated one from the Alexandria database"}, "values": {"unscreened_plasma_energy_of_free_electrons_eV": 2.83, "least_unscreened_plasma_energy_over_polarisations_eV": 1.74, "polarisation_of_plasmon_and_onset": "along c", "lowest_plasmon_eV": 16.86, "interband_onset_eV": null, "reflectance_percent": {"450 nm": 49, "550 nm": 53, "633 nm": 51, "650 nm": 50}, "permittivity_at_633_nm": {"ε1": 5.6, "ε2": 21}, "interband_ε2": {"0.5 eV": 37, "0.75 eV": 30, "1 eV": 31, "1.25 eV": 30, "1.5 eV": 26, "2 eV": 21, "3 eV": 12, "5 eV": 8.9}, "colour_CIELAB": {"L*": 77, "a*": -1, "b*": 5, "C*": 5}, "sunlight_absorbed_by_an_opaque_piece_percent": 47, "daylight_through_a_10_nm_film_percent": 23, "width_of_hyperbolic_range_eV": 0.0, "absorption_of_a_small_sphere_in_water_um2_per_um3": {"400 to 700 nm": 15, "700 to 1350 nm": 5.0}, "mean_interband_ε2_from_800_to_2500_nm": 30}, "ground_state": {"method": "r²SCAN", "program": "dft", "energy_above_hull_meV_per_atom": 0, "magnetic_order": "none"}, "notes_on_the_results": {"notes": ["The free electrons' plasma energy is 2.83 eV (1.7 across c and 4.2 along c). The plasmon is given for light polarised along c, where the crystal conducts best. That polarisation's ε₁ first rises through zero at 0.86 eV, but with an ε₂ of 22 that is too damped to count as a plasmon. The lowest zero that is sharp, or has little loss, is the plasmon at 16.86 eV.", "Up to 8 eV, the mean ε₂ of the transitions between bands has a local peak of 14 at 4.1 eV. For light polarised along c, the ε₂ of the transitions between bands is already over 1 at 0.3 eV, the lowest energy that is looked at, so no onset is given. A clear window, in which it stays under 1 just above the plasmon, is looked for only where the plasmon lies under 5 eV.", "At 633 nm, depending on the polarisation, it reflects 50% across c and 53% along c, a contrast of 3 points.", "The absorption of a small sphere of it in water has no strong, clear peak between 0.5 and 5 eV, but rises to 53 μm² per μm³ by 5 eV. The sphere's plasmon needs ε₁ near −3.5 and a small ε₂.", "From 0.3 eV, the lowest energy that is looked at, to 0.86 eV, ε₁ is negative for one polarisation and positive for another, and that is the widest of several such stretches. But to count as hyperbolic it has to be larger in size than ε₂ in both, and no such range is 0.05 eV wide. Within that stretch it comes nearest at 0.63 eV, where ε is 19 + 40i across c and −25 + 28i along c."]}, "run_times": {"this_property": ["r²SCAN single point with independent-particle optics (9 atoms, 432 k-points, 148 bands, k·p interpolation between the k-points): 2.7 min on 4 vCPUs (Intel Xeon)."]}}